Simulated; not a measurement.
{"formula": "Hf5Sn3Se", "space_group": "P6_3/mcm", "property": "electric field gradients and quadrupole couplings", "method": {"name": "r²SCAN", "program": "dft", "known_error": "In our tests on 74 crystals, 83 quadrupole couplings of various elements lay typically 10% from the measured ones, and within 25% four times in five, though small ones can be far off."}, "notes": ["The gradients are for atoms at rest. Vzz is the tensor's principal value of largest size. A coupling is the size of eQVzz/h, for the isotope's tabulated quadrupole moment Q (Stone, IAEA, INDC(NDS)-0833, 2021). A site's number counts its element's sites in the structure's order.", "Spin–orbit coupling is left out, which can move the gradients at and beside Hf and Sn. In our tests it moved some heavy elements' by next to nothing, and Bi's in Bi₂Se₃ by over half."], "caution": "Some of these results are doubtful; see the notes after them.", "values": {"sites": {"Hf1": {"Vzz_1e21_V_per_m2": -10.1, "asymmetry": 0.0, "Vzz_axis": "along c (towards a neighbouring Hf)", "isotope": "177Hf", "quadrupole_coupling_size_MHz": 823, "highest_NQR_line_MHz": 176}, "Hf2": {"Vzz_1e21_V_per_m2": 10.8, "asymmetry": 0.87, "Vzz_axis": "along c", "isotope": "177Hf", "quadrupole_coupling_size_MHz": 883, "highest_NQR_line_MHz": 174}, "Sn": {"Vzz_1e21_V_per_m2": 11.0, "asymmetry": 0.29}, "Se": {"Vzz_1e21_V_per_m2": -8.77, "asymmetry": 0.0}}}, "structure": {"cell": {"a": 8.517, "c": 5.98}, "sites": [["Hf", "4d", "1/3", "2/3", 0], ["Hf", "6g", 0.2655, 0, 0.25], ["Sn", "6g", 0.6052, 0, 0.25], ["Se", "2b", 0, 0, 0]], "relaxed_in": "r²SCAN", "starting_structure": "a guess, made by putting other elements into another crystal's structure, and relaxing or resizing it with learned potentials"}, "ground_state": {"method": "r²SCAN", "program": "dft", "energy_above_hull_meV_per_atom": 0, "magnetic_order": "none"}, "notes_on_the_results": {"notes": ["At Sn and Se, a coarser mesh of k-points may change the gradient by up to a quarter, or by 0.04 × 10²¹ V/m² where it is small.", "Where the asymmetry is near 1, Vzz's sign and axis say little."]}, "run_times": {"this_property": ["r²SCAN single point with electric field gradients, 2 runs (18 atoms): 21 s (324 k-points) and 46 s (704 k-points) on 16 vCPUs (Intel Xeon)."]}}